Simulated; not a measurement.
{"formula": "Ni2Pt7", "space_group": "P-31m", "property": "Bader charges", "method": {"name": "r²SCAN, with Bader's analysis of the density", "program": "our DFT code", "known_error": "In our tests on over 100 crystals, our DFT code's and VASP's mean charges of an element differed by 0.01 e in the median, and by about 0.3 e at most, in perchlorates, where our DFT code's match a calculation with all the electrons."}, "notes": ["Sites are numbered by element in the order of the structure's list, and are given only where an element's atoms differ by 0.05 e or more.", "A Bader charge is not an oxidation state: in a salt it's usually smaller, and in an alloy it also counts how the atoms share the space.", "Our own script averages the atoms' charges, and gives any maximum of the density on a bond between two like atoms of a non-metal or metalloid to those atoms.", "Electrons between the atoms, as in an electride, count as an atom's unless the density has a maximum there.", "The values leave out spin–orbit coupling.", "The remaining notes are on the crystal's structure and ground state.", "r²SCAN can give a metal moments that are too large, or that the real one lacks, and can choose the wrong order."], "structure": {"cell": {"a": 4.765, "c": 6.664}, "sites": [["Ni", "2c", "1/3", "2/3", 0], ["Pt", "1a", 0, 0, 0], ["Pt", "6k", 0.3385, 0, 0.3215]], "relaxed_in": "r²SCAN", "starting_structure": "a calculated one from the Alexandria database"}, "values": {"mean_charges_e": {"Ni": 0.58, "Pt": -0.17}, "charges_of_unlike_sites_e": {"Pt1": -0.25, "Pt2": -0.15}, "mean_basin_volumes_Å3": {"Ni": 10.1, "Pt": 15.8}}, "ground_state": {"method": "r²SCAN", "program": "our DFT code", "energy_above_hull_meV_per_atom": 0, "magnetic_order": "antiferromagnetic"}, "run_times": {"this_property": ["Our DFT code, r²SCAN single point with Bader charges (18 atoms, 324 k-points, spin-polarised): 50 s on 16 vCPUs (AMD EPYC)."]}}